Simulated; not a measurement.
{"formula": "Tl3BiPu2S6", "space_group": "C2/m", "property": "refractive index and optical absorption", "method": {"name": "r²SCAN+rVV10 by independent particles, moved to HSE06's gap, without excitons, local fields, phonons or spin–orbit coupling", "program": "dft", "known_error": "In our test on PbTe, whose gap spin–orbit coupling nearly closes, this method falsely made it a solar cell of 28% efficiency."}, "notes": ["Spin–orbit coupling, which is left out, splits a partly filled f shell, and may change the gap and this spectrum markedly.", "The onsets share the error of HSE06's gap. We have no test on such magnets, and in our tests on four magnetic dioxides of actinides HSE06 missed the measured gap by 0.3 eV on average.", "The remaining notes are on the crystal's structure and ground state.", "A partly filled 5f shell has several states in r²SCAN, and a calculation can end in one that is up to 0.1 eV per atom above the lowest, with another gap and another ranking of the magnetic orders.", "r²SCAN puts the filled 5f levels of plutonium too high and the empty ones too low, so the real gap may be much wider than r²SCAN's.", "The ground state's two gaps alone don't show whether spin–orbit coupling has inverted the bands.", "With spin–orbit coupling a gap in r²SCAN+rVV10 is usually too narrow, unless the bands are inverted, so it needn't be nearer the real one than the gap without.", "r²SCAN+rVV10 can choose the wrong magnetic order, or give one to a crystal that really has none."], "caution": "Some of these results are doubtful; see the notes after them.", "structure": {"cell": {"a": 7.077, "b": 12.419, "c": 7.733, "beta": 108.12}, "sites": [["Tl", "2a", 0, 0, 0], ["Tl", "4g", 0, 0.3329, 0], ["Bi", "2d", 0, 0.5, 0.5], ["Pu", "4h", 0, 0.1665, 0.5], ["S", "4i", 0.2306, 0, 0.7057], ["S", "8j", 0.2367, 0.3323, 0.7046]], "relaxed_in": "r²SCAN+rVV10", "starting_structure": "a calculated one from the Alexandria database"}, "values": {"refractive_index_at_long_wavelengths": 2.8, "electronic_permittivity": 7.83, "refractive_index_at_589_nm": 3.04, "refractive_index_at_589_nm_by_polarisation": {"at 32° from a": 2.97, "at 14° from c": 3.04, "along b": 3.11}, "birefringence_at_long_wavelengths": 0.057, "birefringence_at_589_nm": 0.142, "abbe_number": null, "onset_of_direct_absorption_at_1_per_μm_eV": 1.91, "onset_above_band_gap_eV": 0.08, "onset_of_direct_absorption_at_10_per_μm_eV": 3.15, "direct_absorption_at_589_nm_per_μm": 3.0, "efficiency_of_an_ideal_solar_cell_0.5_μm_thick_by_direct_absorption_percent": 23.3}, "ground_state": {"method": "r²SCAN+rVV10", "program": "dft", "energy_above_hull_meV_per_atom": 0, "magnetic_order": "antiferromagnetic"}, "notes_on_the_results": {"notes": ["Spin–orbit coupling takes much of r²SCAN+rVV10's gap, so this spectrum, which lacks it, may be far from the real one.", "Every transition is moved up by 1.06 eV, which makes the least direct gap 1.83 eV, as in HSE06. That is also its band gap.", "The transition across r²SCAN+rVV10's least direct gap is forbidden or nearly so: its Kane energy 2|p|²/m is under 0.01 eV. The first transition at that point whose mean Kane energy is 1 eV or more lies 1.38 eV higher.", "The polarisations' onsets lie close together: their spread, from where one reaches 1 per μm to where all do, is 0.08 eV.", "Up to 9 eV, the mean ε₂, smoothed by 0.1 eV, has peaks of 0.89 at 2.1 eV and 13 at 5.2 eV.", "Light of 589 nm lies above the direct gap, so the index there is the real part of a complex one, which we haven't tested and which can change fast with the wavelength. The mean index rises by 0.0876 from 656 to 486 nm, for an Abbe number of 23.3, which doesn't count, since the crystal absorbs at or near those wavelengths.", "Sunlight (AM1.5G) offers 18.8 mA/cm² above the band gap of 1.83 eV, of which a film 500 nm thick on a mirror, with no reflection at its front, absorbs 16.6. With only the radiative loss of a perfect absorber with that gap, a film's efficiency would be 23.3%. That is as uncertain as the absorption near the edge.", "The shift exceeds the gap that it corrects, so the strength of the absorption near the edge is uncertain. Where that absorption is strong, the index is uncertain too, even at long wavelengths. In a magnet one shift for all transitions is crude, and those within an ion's own shell, which colour many such crystals, are missing. With Tl, Bi and Pu, spin–orbit coupling could lower the edge by anything from almost nothing to about 1.2 eV, and no value from this spectrum is corrected for that. If p, d or f levels of Tl, Bi and Pu form a band edge, spin–orbit coupling mixes them, which can brighten a weak or forbidden transition, though not one that parity forbids. r²SCAN+rVV10 misplaces the f levels of Pu, so the transitions from or to them are unreliable.", "The remaining notes are on the crystal's structure and ground state.", "The ground state's moments on plutonium are the spins alone, without the orbital moments that spin–orbit coupling brings. The real moments on plutonium, and their order, may be quite different, or they may vanish."]}, "run_times": {"this_property": ["HSE06 single point with band energies, 2 runs (24 atoms, 12 k-points, bands at 3 k-points, spin-polarised): 12 to 20 min each on 32 vCPUs (Intel Xeon).", "PBEsol+U single point, 2 runs (24 atoms, 4 k-points, spin-polarised): 36 to 37 s each on 4 vCPUs (Intel Xeon).", "PBEsol+U search for the lowest filling of the orbitals (24 atoms, 4 k-points, spin-polarised, light settings): 5.0 min on 4 vCPUs (Intel Xeon).", "r²SCAN+rVV10 single point with independent-particle optics, 2 runs (24 atoms, 80 k-points, spin-polarised): 75 s (1 k-point for the optics, 85 empty bands) and 2.5 h (164 empty bands, k·p interpolation between the k-points) on 16 vCPUs.", "Together these used 57 vCPU-hours."]}}